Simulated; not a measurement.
{"material": "amorphous Ho₀.₅Sr₀.₅O₁.₀₇N₀.₁₂ on GaN", "family": "amorphous insulators on GaN and silicon carbide", "design": {"channel": "GaN", "host": "Sr", "guest": "Ho", "share": 0.5, "nitrogen": 0.1}, "what": "one cell of amorphous Ho₀.₅Sr₀.₅O₁.₀₇N₀.₁₂", "formula": "Ho23Sr23N5O50", "method": "Quenched from the melt with the learned potential PET-MAD, which also gave the vibrations, and relaxed with its cell in r²SCAN (our DFT code). The gap with vibrations is from one snapshot, so its difference from the gap at rest is noisy. A gap is at Γ. It passes over one filled level for every 20 anions, and up to as many empty ones that are spread over fewer than ten atoms. The optical permittivity is from r²SCAN in VASP.", "check_against_measurements": {"summary": "Barriers for holes were compared with 18 photoemission values from three groups, mostly of simple oxides on GaN. A change of insulator within one group's values was 0.63 eV off, against 1.03 eV for predicting no change, but among the metal oxides alone it was hardly better than predicting no change. Barriers for electrons failed the same check (1.6 eV off, no better than no change), and oxynitrides, the interface's own dipole and the other properties are unchecked.", "properties": {"barrier for holes": {"bar": "missed, with an error in a change of 0.63 eV, where 0.5 was allowed and predicting no change gives 1.03", "least_change_taken_as_resolved": "0.65 eV"}}, "failed": {"barrier for electrons": "an error in a change of 1.63 eV, against a bar of 0.50 and 1.60 for predicting no change"}}, "known_limit": "Against 12 measured cases on GaN and SiC, ten of this method's conduction edges were within about 0.8 eV, as often high as low. MgO's was about 3 eV too low, and that of an oxide of Al and Ti 1.5 eV too high. So a change in the barrier for electrons between insulators was no better than predicting none. Where our DFT code holds a lanthanide's 4f shell in the core, it uses pslibrary's PAW files with an added f projector. That projector was set by agreement with VASP, so a repeat in VASP isn't wholly independent.", "caveats": ["The learned potential treated Ho as Y. DFT has Ho with its 4f shell in the core, so the edges leave out any 4f levels.", "By our own rule, a cell is partly crystallised if its cations' strongest Bragg peak is over half a perfect crystal's. Glassy ones have 0.15 to 0.4 of it, and some lie between.", "The hybrid's gaps of these glasses can miss those of real films by about 2 eV either way. Silica's is 9.9 eV against a measured 8.9 (Afanas'ev and Stesmans, 2000), and MgO's barriers on GaN are 2.3 eV for holes and 0.1 for electrons, against a measured 1.2 and 2.8 (Supardan and colleagues, 2019)."], "quench_ps": 13.8, "partly_crystallised": true, "density_g_cm3": 6.511, "optical_permittivity_zz": 3.862, "gap_ev": {"r2scan": 2.215, "hse06": 2.967, "dielectric_dependent_pbe0": 3.749, "dielectric_dependent_pbe0_with_vibrations": 3.62}, "cations": {"Ho": {"anions_around": 5.348, "median_bond_angstrom": 2.262}, "Sr": {"anions_around": 5.652, "median_bond_angstrom": 2.532}}, "largest_force_left_ev_angstrom": 0.029, "structure_from_learned_potential": {"lattice_angstrom": [[12.052, 0.0, 0.0], [0.0, 12.052, 0.0], [0.0, 0.0, 12.052]], "sites_fractional": [["Ho", 0.0879, 0.8352, 0.0982], ["Ho", 0.1872, 0.3182, 0.812], ["O", 0.3529, 0.9419, 0.6875], ["Sr", 0.0851, 0.5826, 0.8505], ["Sr", 0.5617, 0.3188, 0.8037], ["O", 0.4997, 0.6364, 0.4548], ["O", 0.9033, 0.8157, 0.0473], ["Ho", 0.0346, 0.2989, 0.567], ["O", 0.0571, 0.9808, 0.9938], ["O", 0.1024, 0.9177, 0.7095], ["Ho", 0.3343, 0.0574, 0.2843], ["N", 0.2595, 0.4653, 0.9061], ["O", 0.1567, 0.7165, 0.4808], ["Sr", 0.2073, 0.0363, 0.5666], ["Sr", 0.5115, 0.0254, 0.5226], ["Ho", 0.8709, 0.9955, 0.0295], ["Sr", 0.4757, 0.0944, 0.0413], ["Sr", 0.362, 0.5789, 0.3208], ["O", 0.5081, 0.4729, 0.9301], ["O", 0.3399, 0.4457, 0.1754], ["Ho", 0.6966, 0.0353, 0.7884], ["O", 0.8891, 0.1692, 0.0884], ["O", 0.6876, 0.0212, 0.0676], ["O", 0.7098, 0.1991, 0.8693], ["O", 0.7108, 0.2023, 0.2465], ["Sr", 0.8278, 0.4517, 0.3491], ["O", 0.8588, 0.9929, 0.8553], ["N", 0.2153, 0.237, 0.6386], ["Ho", 0.8639, 0.6431, 0.0877], ["O", 0.6786, 0.6214, 0.677], ["Sr", 0.3128, 0.6364, 0.0675], ["Ho", 0.8813, 0.0412, 0.5221], ["N", 0.7723, 0.652, 0.4364], ["Ho", 0.7048, 0.777, 0.596], ["Sr", 0.2311, 0.3198, 0.2941], ["O", 0.2225, 0.7047, 0.2367], ["O", 0.0416, 0.4106, 0.7157], ["Sr", 0.8773, 0.3, 0.8106], ["N", 0.8401, 0.0086, 0.3403], ["Sr", 0.8727, 0.5426, 0.6132], ["Ho", 0.6232, 0.6587, 0.3209], ["O", 0.4909, 0.1891, 0.6515], ["O", 0.0049, 0.4636, 0.4786], ["O", 0.9364, 0.5201, 0.1979], ["Ho", 0.7155, 0.2295, 0.0533], ["Sr", 0.5362, 0.2968, 0.2898], ["O", 0.4999, 0.6491, 0.1706], ["O", 0.7622, 0.4001, 0.0191], ["O", 0.5625, 0.3584, 0.4802], ["Sr", 0.1322, 0.1372, 0.0843], ["Ho", 0.1641, 0.8509, 0.3466], ["O", 0.9045, 0.588, 0.9262], ["Ho", 0.5995, 0.4951, 0.092], ["Sr", 0.7175, 0.5451, 0.8579], ["O", 0.6942, 0.64, 0.0351], ["O", 0.1555, 0.7291, 0.9752], ["Ho", 0.3872, 0.5612, 0.8148], ["O", 0.368, 0.1914, 0.4052], ["O", 0.6921, 0.8404, 0.7765], ["Ho", 0.5071, 0.8466, 0.7765], ["O", 0.6945, 0.8189, 0.2511], ["O", 0.3177, 0.192, 0.1507], ["O", 0.7091, 0.0537, 0.6006], ["O", 0.8851, 0.2414, 0.4502], ["O", 0.3147, 0.9331, 0.4236], ["O", 0.1889, 0.9651, 0.2033], ["O", 0.0577, 0.9535, 0.4682], ["Ho", 0.3671, 0.3505, 0.0261], ["Sr", 0.2383, 0.8288, 0.8245], ["Ho", 0.3759, 0.3102, 0.5498], ["Sr", 0.1731, 0.5392, 0.5858], ["O", 0.0527, 0.2624, 0.2293], ["O", 0.2755, 0.6674, 0.7098], ["O", 0.4992, 0.0244, 0.2405], ["Sr", 0.7079, 0.2515, 0.5626], ["N", 0.5171, 0.0092, 0.8545], ["O", 0.6454, 0.482, 0.2655], ["O", 0.4317, 0.7324, 0.8997], ["O", 0.5414, 0.8445, 0.5899], ["O", 0.0586, 0.2519, 0.9165], ["Ho", 0.5762, 0.5153, 0.5684], ["Ho", 0.6771, 0.0087, 0.2452], ["Ho", 0.0368, 0.8076, 0.5891], ["Sr", 0.5838, 0.7957, 0.0611], ["O", 0.4444, 0.4521, 0.6763], ["O", 0.9385, 0.1716, 0.6594], ["O", 0.9836, 0.6781, 0.7007], ["O", 0.3348, 0.2148, 0.8981], ["O", 0.7317, 0.3961, 0.6982], ["O", 0.5405, 0.2912, 0.0752], ["Ho", 0.8941, 0.1756, 0.2809], ["Ho", 0.8531, 0.8188, 0.3543], ["O", 0.0021, 0.777, 0.2642], ["Ho", 0.3879, 0.1023, 0.7657], ["Sr", 0.97, 0.367, 0.072], ["Sr", 0.0335, 0.0696, 0.8091], ["Sr", 0.3609, 0.7696, 0.5454], ["Sr", 0.0698, 0.5942, 0.3241], ["Sr", 0.883, 0.7917, 0.8386], ["O", 0.2826, 0.4407, 0.4494], ["O", 0.8632, 0.8584, 0.547]]}, "structure_after_r2scan": {"lattice_angstrom": [[11.548, 0.383, -0.054], [0.383, 12.151, 0.167], [-0.054, 0.167, 12.153]], "sites_fractional": [["Ho", 0.0915, 0.8317, 0.1016], ["Ho", 0.1982, 0.3233, 0.8152], ["O", 0.3544, 0.9365, 0.6925], ["Sr", 0.0914, 0.5847, 0.8366], ["Sr", 0.5215, 0.3326, 0.8297], ["O", 0.4973, 0.6255, 0.4429], ["O", 0.9073, 0.8159, 0.0418], ["Ho", 0.0485, 0.2942, 0.581], ["O", 0.0634, 0.9782, 0.9859], ["O", 0.0745, 0.9178, 0.7114], ["Ho", 0.3368, 0.0481, 0.2813], ["N", 0.2754, 0.4615, 0.9044], ["O", 0.175, 0.7032, 0.4675], ["Sr", 0.218, 0.026, 0.5611], ["Sr", 0.5498, 0.0419, 0.5202], ["Ho", 0.866, 0.9902, 0.0233], ["Sr", 0.4731, 0.0928, 0.0294], ["Sr", 0.3547, 0.5792, 0.3131], ["O", 0.5381, 0.506, 0.9126], ["O", 0.2765, 0.4491, 0.179], ["Ho", 0.6838, 0.0692, 0.7888], ["O", 0.8912, 0.1471, 0.0988], ["O", 0.6843, 0.0336, 0.0671], ["O", 0.6998, 0.2228, 0.873], ["O", 0.6952, 0.1892, 0.2446], ["Sr", 0.8614, 0.4227, 0.3327], ["O", 0.8467, 0.0036, 0.8532], ["N", 0.2273, 0.2175, 0.6478], ["Ho", 0.8685, 0.6473, 0.071], ["O", 0.5366, 0.6524, 0.691], ["Sr", 0.3041, 0.6228, 0.0545], ["Ho", 0.8879, 0.0229, 0.516], ["N", 0.7691, 0.6461, 0.4524], ["Ho", 0.7212, 0.7635, 0.5992], ["Sr", 0.2064, 0.3151, 0.3113], ["O", 0.2206, 0.7205, 0.2137], ["O", 0.0689, 0.4235, 0.7046], ["Sr", 0.8677, 0.3531, 0.8338], ["N", 0.8181, 0.995, 0.3507], ["Sr", 0.8971, 0.5344, 0.5924], ["Ho", 0.6312, 0.6405, 0.3218], ["O", 0.5121, 0.181, 0.6716], ["O", 0.0311, 0.4432, 0.4626], ["O", 0.941, 0.5359, 0.1952], ["Ho", 0.7137, 0.2286, 0.0588], ["Sr", 0.5392, 0.3133, 0.3024], ["O", 0.492, 0.6262, 0.1695], ["O", 0.774, 0.3886, 0.0399], ["O", 0.5698, 0.3492, 0.495], ["Sr", 0.1112, 0.1338, 0.0902], ["Ho", 0.1668, 0.8497, 0.345], ["O", 0.9102, 0.5591, 0.9265], ["Ho", 0.6116, 0.4948, 0.0835], ["Sr", 0.7003, 0.5964, 0.8396], ["O", 0.6919, 0.646, 0.0367], ["O", 0.1395, 0.7272, 0.9684], ["Ho", 0.3979, 0.5829, 0.8014], ["O", 0.3929, 0.1703, 0.4092], ["O", 0.7121, 0.7894, 0.777], ["Ho", 0.5206, 0.8401, 0.773], ["O", 0.6889, 0.8075, 0.2501], ["O", 0.3006, 0.1945, 0.1584], ["O", 0.7317, 0.0643, 0.6128], ["O", 0.9019, 0.2105, 0.4575], ["O", 0.3202, 0.9242, 0.4165], ["O", 0.1799, 0.9735, 0.2104], ["O", 0.0652, 0.9409, 0.4714], ["Ho", 0.3392, 0.3422, 0.0501], ["Sr", 0.2325, 0.8403, 0.8327], ["Ho", 0.395, 0.2973, 0.5502], ["Sr", 0.2092, 0.5265, 0.5791], ["O", 0.0162, 0.276, 0.2408], ["O", 0.2473, 0.6796, 0.7103], ["O", 0.481, 0.9815, 0.1989], ["Sr", 0.738, 0.2616, 0.5905], ["N", 0.5241, 0.0003, 0.855], ["O", 0.6614, 0.4717, 0.2651], ["O", 0.4222, 0.7435, 0.8976], ["O", 0.5673, 0.8624, 0.5851], ["O", 0.0657, 0.2661, 0.9223], ["Ho", 0.5685, 0.5122, 0.577], ["Ho", 0.663, 0.9954, 0.236], ["Ho", 0.0571, 0.7931, 0.5918], ["Sr", 0.5513, 0.7908, 0.0749], ["O", 0.4189, 0.4464, 0.668], ["O", 0.9265, 0.2299, 0.6906], ["O", 0.9649, 0.6795, 0.69], ["O", 0.3482, 0.2145, 0.899], ["O", 0.728, 0.4523, 0.6827], ["O", 0.5283, 0.3128, 0.0746], ["Ho", 0.8791, 0.1571, 0.2844], ["Ho", 0.8456, 0.8091, 0.3586], ["O", 0.0004, 0.784, 0.267], ["Ho", 0.386, 0.0994, 0.763], ["Sr", 0.981, 0.3856, 0.0734], ["Sr", 0.0231, 0.0885, 0.8089], ["Sr", 0.389, 0.769, 0.5483], ["Sr", 0.0813, 0.5981, 0.3113], ["Sr", 0.9124, 0.8137, 0.8302], ["O", 0.3081, 0.4217, 0.4391], ["O", 0.8701, 0.8455, 0.5409]]}, "run_times": ["r²SCAN and HSE06 on the channel's crystal in our DFT code (4 atoms): 11 s on 16 vCPUs (Intel Xeon).", "melt, quench and vibrations of the glass with PET-MAD, 6 runs (101 atoms): 872 to 2,084 s each on 4 vCPUs (AMD EPYC, Intel Xeon).", "r²SCAN relaxation of the glass in our DFT code, 6 runs (101 atoms): 338 to 835 s each on 16 vCPUs (AMD EPYC, Intel Xeon).", "levels of the glass in our DFT code, once with HSE06 and twice with dielectric-dependent PBE0, 6 runs (101 atoms): 311 to 2,455 s each on 16 vCPUs (AMD EPYC, Intel Xeon).", "melt and quench of the insulator on the channel with PET-MAD, 10 runs (282 atoms): 1,030 to 6,044 s each on 16 vCPUs (AMD EPYC, Intel Xeon).", "r²SCAN relaxation of the stack in our DFT code, 10 runs (372 atoms): 423 to 3,792 s each on 16 vCPUs (AMD EPYC, Intel Xeon)."]}